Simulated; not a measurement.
{"formula": "Ba2ZnTaO6", "space_group": "Fm-3m", "property": "magnetocrystalline anisotropy and orbital moments", "method": {"name": "r²SCAN with spin–orbit coupling, by second variation with a local stand-in for r²SCAN's exchange–correlation kernel in the spins' response", "program": "dft", "known_error": "On 20 ferromagnetic metals in our tests, given their measured structures and orders, it had the measured easy direction for 15 and the anisotropy constant within a factor of two for 10, but another order can reverse its sign."}, "notes": ["These values belong to the calculated collinear order, which may well not be the real one, and another order would have others.", "The finest k-mesh has 343 points, with 84 empty bands and a smearing of 0.1 eV.", "By its cubic symmetry the crystal has no anisotropy of second order.", "The remaining notes are on the crystal's structure and ground state.", "r²SCAN can give a metal moments that are too large, or that the real one lacks, and can choose the wrong order."], "caution": "The crystal's structure or ground state is in some doubt; see the notes after the results.", "structure": {"cell": {"a": 8.163}, "sites": [["Ba", "8c", 0.25, 0.25, 0.25], ["Zn", "4a", 0, 0, 0], ["Ta", "4b", 0.5, 0.5, 0.5], ["O", "24e", 0.2567, 0, 0]], "relaxed_in": "r²SCAN", "starting_structure": "a calculated one from the Alexandria database"}, "values": {"anisotropy_constant_MJ_per_m3": null}, "ground_state": {"method": "r²SCAN", "program": "dft", "energy_above_hull_meV_per_atom": 82, "magnetic_order": "ferromagnetic"}, "notes_on_the_results": {"notes": ["None of the figures below is given as a value, since it is an oxide or a halide that comes out as a metal, which is often false and then spoils the anisotropy.", "Spin–orbit coupling is added to the collinear state by second variation. In r²SCAN the spin moments within atomic spheres are Zn 0.09, O 0.15 μB. The net spin moment gives μ₀M = 0.08 T.", "Orbital moments within atomic spheres, in second variation, with the spins along a, and positive where parallel to the atom's spin: Zn 0.005; Ta −0.004; O 0.003 μB.", "The remaining notes are on the crystal's structure and ground state.", "The crystal's carriers and moments are those of holes in its anions' p bands. A functional without exact exchange spreads such holes too far, and so can a hybrid on the same symmetric structure. A real crystal would probably trap them, on single anions or in bonds between two, and not be a magnetic metal.", "The moments vanish in a run with spin–orbit coupling, so the magnetic order that is given may exist only without it."]}, "run_times": {"this_property": ["r²SCAN single point with force-theorem magnetic anisotropy (10 atoms, 7×7×7 k-mesh, spin-polarised): 46 s on 4 vCPUs (Intel Xeon)."]}}